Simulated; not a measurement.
{"formula": "Sr2CuO2Cl", "space_group": "R-3m", "property": "refractive index and optical absorption", "method": {"name": "r²SCAN by independent particles, moved to HSE06's gap, without excitons, local fields, phonons or spin–orbit coupling", "program": "dft", "known_error": "In our tests on 54 crystals with direct gaps over 1.2 eV, it missed the refractive index measured below the gap by 3% on average, while Abbe numbers were about a quarter too high, and absorption near the edge was often only half the measured."}, "notes": ["Coordinates of k are in the reciprocal axes of the conventional cell.", "The remaining notes are on the crystal's structure and ground state.", "r²SCAN puts Cu's and Ag's filled d levels too high, so such a compound's gap is typically 0.8 to 1.5 eV too narrow, and can close."], "values": {"refractive_index_at_long_wavelengths": 1.81, "electronic_permittivity": 3.27, "refractive_index_at_589_nm": 1.86, "refractive_index_at_589_nm_by_polarisation": {"across c": 1.88, "along c": 1.8}, "birefringence_at_long_wavelengths": 0.067, "birefringence_at_589_nm": 0.084, "abbe_number": 23, "onset_of_direct_absorption_at_1_per_μm_eV": 4.37, "onset_above_band_gap_eV": 0.18, "onset_of_direct_absorption_at_10_per_μm_eV": 4.51, "direct_absorption_at_589_nm_per_μm": 0, "efficiency_of_an_ideal_solar_cell_0.5_μm_thick_by_direct_absorption_percent": 0.0}, "structure": {"cell": {"a": 4.012, "c": 27.456}, "sites": [["Sr", "6c", 0, 0, 0.2441], ["Cu", "3a", 0, 0, 0], ["O", "6c", 0, 0, 0.0653], ["Cl", "3b", 0, 0, 0.5]], "relaxed_in": "r²SCAN", "starting_structure": "a measured one from the Crystallography Open Database"}, "ground_state": {"method": "r²SCAN", "program": "dft", "energy_above_hull_meV_per_atom": 0, "magnetic_order": "none"}, "notes_on_the_results": {"notes": ["Every transition is moved up by 1.35 eV, which makes the least direct gap 4.28 eV, as in HSE06. The band gap in HSE06 is 4.19 eV, and without phonons nothing is absorbed between the two.", "The transition across r²SCAN's least direct gap, at the zone-boundary point k = (0.5, 0, 0.5), is weak: its Kane energy 2|p|²/m is 0.03 eV, as a mean over polarisations (0.05 across c and 0.00 along c). The first transition at that point whose mean Kane energy is 1 eV or more lies 0.48 eV higher.", "The polarisations' onsets lie close together: their spread, from where one reaches 1 per μm to where all do, is 0.07 eV.", "Up to 11 eV, the mean ε₂, smoothed, has peaks of 4.3 at 5.2 eV, 2.9 at 7.3 eV and 4.7 at 9.9 eV.", "The onsets share the error of HSE06's gap. In our tests on crystals other than halides to which it gave 4 to 6 eV, HSE06 missed 14 measured band gaps by 0.4 eV on average, nearly always too narrow, and 28 edges of absorption by as much, either way.", "The remaining notes are on the crystal's structure and ground state.", "The crystal's relaxation began in space group P3_121 with 18 atoms in the primitive cell, and ended within 0.03 Å of the higher symmetry of space group R-3m."]}, "run_times": {"this_property": ["HSE06 single point with band energies (6 atoms, 100 k-points, bands at 2 k-points): 11 s on 16 vCPUs (AMD EPYC).", "r²SCAN single point with independent-particle optics, 2 runs (6 atoms, 121 k-points): 8 s (1 k-point for the optics, 22 empty bands) and 56 s (35 empty bands) on 4 vCPUs (AMD EPYC).", "Together these used 7.2 vCPU-minutes."]}}